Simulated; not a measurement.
{"formula": "C5H5NO2", "space_group": "P2_12_12_1", "property": "orbital make-up of the electronic states", "method": {"name": "r²SCAN+rVV10, with Löwdin's projections of the states", "program": "our DFT code", "known_error": "In our tests on 61 crystals, our DFT code and VASP agreed within 0.05 eV on a centre and 1 point on a share nine times in ten, but another choice of orbitals often changes a share by 10 to 60% of itself, and typically moves a centre by 0.1 eV, or by 0.3 for an early metal's d and 0.7 for a metal's p."}, "notes": ["Our DFT code projects the states on free atoms' orbitals, made orthogonal by Löwdin's method, and our own script averages over energy, so counts and shares are approximate.", "A shell's centre is the mean energy of the middle 80% of its filled states, over all its element's atoms, and its marks are the means around their 10% and 90% points. Its count includes its share of the bonds, so a formally empty shell has one too.", "Energies are from the valence-band top, and states are counted down to −12 eV. A shell may have gaps between its marks, so its centre is a mean and needn't be a level. Weight in a distant band can pull a mark far out, and the centre too.", "The shares of the highest filled and the lowest empty state are means over any states that are degenerate with them. Those within 0.3 eV can differ, since a flatter band nearby can outweigh that state.", "The rest of the states lies in shells that aren't named, such as most elements' outer s, or in no orbital, as between the atoms.", "The remaining notes are on the crystal's structure and ground state.", "In a crystal of molecules, the gap in r²SCAN+rVV10 was typically 35 to 45% narrower than by G₀W₀ in our tests."], "caution": "Some of these results are doubtful; see the notes after them.", "values": {"filled_shells": {"C 2p": {"electrons_per_atom": 2.6, "centre_eV": -5.18, "lower_mark_eV": -9.8, "upper_mark_eV": -0.5}, "H 1s": {"electrons_per_atom": 0.6, "centre_eV": -6.66, "lower_mark_eV": -10.5, "upper_mark_eV": -3.9}, "O 2p": {"electrons_per_atom": 4.7, "centre_eV": -3.9, "lower_mark_eV": -8.7, "upper_mark_eV": -0.7}, "N 2p": {"electrons_per_atom": 3.7, "centre_eV": -6.27, "lower_mark_eV": -11.0, "upper_mark_eV": -1.2}}, "shares_within_0.3_eV_of_the_valence_band_top_percent": {"C 2p": 62, "O 2p": 31, "N 2p": 5, "the rest": 1}, "shares_within_0.3_eV_of_the_conduction_band_bottom_percent": {"C 2p": 74, "N 2p": 13, "O 2p": 7, "H 1s": 1, "the rest": 6}, "shares_of_the_highest_filled_state_percent": {"C 2p": 65, "O 2p": 29, "N 2p": 5, "the rest": 1}, "shares_of_the_lowest_empty_state_percent": {"C 2p": 72, "N 2p": 14, "O 2p": 8, "H 1s": 1, "the rest": 6}}, "structure": {"cell": {"a": 5.19, "b": 8.544, "c": 11.049}, "sites": [["C", "4a", 0.0577, 0.182, 0.0975], ["C", "4a", 0.0901, 0.0498, 0.0306], ["C", "4a", 0.1573, 0.6907, 0.3239], ["C", "4a", 0.175, 0.4353, 0.815], ["C", "4a", 0.2145, 0.5705, 0.885], ["H", "4a", 0.0088, 0.4303, 0.756], ["H", "4a", 0.0383, 0.3299, 0.511], ["H", "4a", 0.1927, 0.2781, 0.0918], ["H", "4a", 0.1546, 0.1839, 0.7067], ["H", "4a", 0.2482, 0.0333, 0.968], ["O", "4a", 0.0707, 0.6915, 0.8826], ["O", "4a", 0.1897, 0.8226, 0.2628], ["N", "4a", 0.0784, 0.4296, 0.4621]], "relaxed_in": "r²SCAN+rVV10", "starting_structure": "a measured one from the Crystallography Open Database"}, "ground_state": {"method": "r²SCAN+rVV10", "program": "our DFT code", "energy_above_hull_meV_per_atom": 174, "magnetic_order": "none"}, "notes_on_the_results": {"notes": ["What a shell has below the lowest energy that is counted, as in the 2s bands of N, O and F, is left out, so its count can be short. That limit may run through a band here, so the marks and centres of H 1s and N 2p may depend on it.", "The remaining notes are on the crystal's structure and ground state.", "Its volume ends 6% smaller than in the measured structure from which it began. The calculation leaves out thermal and zero-point expansion.", "Learned potentials relaxed some other structures of this formula and put them higher, and DFT didn't calculate them, so one may still be lower."]}, "run_times": {"this_property": ["Our DFT code, r²SCAN+rVV10 single point with density of states (52 atoms, 45 k-points, 385-point k-mesh for the density of states): 49 s on 16 vCPUs (AMD EPYC)."]}}